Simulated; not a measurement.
{"material": "amorphous SiO₂/largely crystalline HfO₂ with an oxide layer of 75% Sc and 25% Be", "family": "dipole layers between amorphous silica and largely crystalline hafnia", "design": {"dopant": "Be", "codopant": "Sc", "share": 75}, "added_cations_1e14_per_cm2": {"Be": 1.81, "Sc": 5.44}, "method": "Learned potentials made this structure. NEP89 quenched the two films, and PET-MAD relaxed them, and then, with every mass set to 25 u, melted the middle of the stack at 5000 K, held it at 3200 K for 4.5 ps, cooled it to 1400 K in 9 ps and then to 100 K, and relaxed it. r²SCAN at 500 eV (PAW, Γ point, dipole correction) then relaxed it for up to 12 steps, towards 0.12 eV/Å. Atoms tagged 0 stayed where the potentials put them, and those tagged 2 moved as one body. The undoped stacks' and crystalline oxides' values were calculated beforehand in the DFT code, with the same PAW files. A threshold shift is the vacuum step of a blank, which is the same stack with a layer of HfO₂, less this stack's.", "check_against_measurements": "This method missed its check: for six elements, differences between mean shifts were 0.32 V off, where 0.25 was allowed and predicting no change gives 0.44. That supports a large change's direction, and not its size. The other quantities are unchecked. No measured shift was compared for Be. Measured with Sc alone, in other stacks: −0.05 V for a whole film of its oxide, with fixed charge taken out (Adachi et al., ECS Transactions 11(4), 157, 2007).", "limits": "There is no silicon channel, gate metal or fixed charge, and the layer was put at the interface by hand. The potentials have no explicit long-range electrostatics. PET-MAD's energies favour large dipoles more than r²SCAN's do, so it probably exaggerates differences between layers. The slab's free faces can set its gap. The melt's height is fixed by an assumed volume for each oxide, which the added thickness mostly repeats.", "note": "This is one small glass. Its step scatters from glass to glass by 0.6 to 1.2 V, depending on the layer, so only the mean of many is a prediction. A state's shares are as the DFT code divides it among the atoms, and another division would give other shares.", "zero_of_the_shifts": "The blank only adds HfO₂ to HfO₂, which should shift nothing, yet its vacuum step lies 0.26 ± 0.05 V from that of the stack with no layer, for an unknown cause. So the zero of these shifts is unsure by about that much, and those from the blank were mostly more negative than the measured ones. This layer's mean shift is negative from the blank and positive from the stack with no layer, so the calculation doesn't show which way it moves a threshold.", "threshold_shift_of_all_cells_V": {"mean": -0.103, "standard_error": 0.061, "cells": 128, "mean_from_the_stack_with_no_layer": 0.162}, "r2SCAN": {"vacuum_step_hafnia_less_silica_eV": -1.776, "slab_gap_eV": 4.416, "highest_filled_state_shares": {"O": 0.95, "Si": 0.03, "Hf": 0.0, "Sc": 0.0, "Be": 0.01}, "lowest_empty_state_shares": {"O": 0.39, "Si": 0.0, "Hf": 0.6, "Sc": 0.01, "Be": 0.0}, "threshold_shift_V": 0.5, "largest_force_left_eV_per_angstrom": 0.2, "dopants": {"Be": {"effective_coordination_number": 2.64, "oxygen_bond_angstrom": 1.527, "share_of_its_oxygens_on_Si": 0.83, "share_of_its_oxygens_on_Hf": 0.33}, "Sc": {"effective_coordination_number": 4.56, "oxygen_bond_angstrom": 2.053, "share_of_its_oxygens_on_Si": 0.4, "share_of_its_oxygens_on_Hf": 0.55}}, "Si_O_Si_bridges": 41, "oxygens_on_one_Si": 14, "O_O_bonds": 0}, "structure_from_the_learned_potentials": {"cell_angstrom": [10.5, 10.5, 28.0], "elements": "O O O O O O Si O Si Si Si O O O O O Si Si Si O O O O O O Si Si Si O O O Si O O O O Si O O O O Si O O O O Si Si O O Si Si O O Si O O O O O Si Si Si Si O O O Si O O O Si O O Hf O O Hf Hf Hf O O O Hf O O O O Hf O O O Hf O O Hf O O O O Hf O Hf O O Hf O O O O O O Hf Hf Hf O Hf Hf O O O Hf Hf O Hf O O O Hf O Hf O O O O O O O O Hf Hf O O Hf Sc O Sc Be Sc Be O O O Sc O Sc O O O O O Sc O", "tags": "0100011001001011101011011001110111101000011011110111000011000001101010102222111211211221221221212221112212222111221111111222111212112121212222111111111111111111111", "positions_angstrom": [[2.609, 7.785, 8.049], [7.143, 4.029, 11.454], [5.663, 5.964, 8.266], [4.306, 8.141, 6.101], [8.296, 1.01, 5.938], [4.893, 2.78, 12.078], [8.705, 3.587, 11.456], [8.242, 5.737, 7.261], [5.286, 4.387, 8.2], [8.993, 1.794, 14.103], [10.488, 8.053, 6.215], [6.395, 3.799, 7.191], [5.925, 0.373, 12.721], [2.153, 3.563, 5.481], [5.215, 3.88, 9.719], [1.532, 9.98, 8.672], [0.715, 4.784, 11.875], [8.825, 5.439, 5.775], [1.305, 8.37, 8.75], [3.838, 4.085, 7.538], [5.269, 1.062, 10.155], [1.158, 6.207, 12.614], [0.274, 1.742, 5.771], [10.345, 10.293, 10.586], [0.187, 7.579, 18.524], [6.728, 1.001, 6.268], [0.624, 3.317, 6.015], [3.118, 9.508, 12.685], [7.702, 7.092, 9.543], [1.027, 7.958, 10.283], [6.477, 1.127, 7.896], [5.891, 0.127, 9.016], [9.58, 4.848, 11.992], [7.025, 9.687, 9.718], [1.343, 3.598, 12.758], [6.797, 8.0, 7.285], [0.348, 3.444, 9.236], [1.538, 8.068, 5.697], [9.853, 0.628, 7.965], [2.889, 5.972, 6.026], [6.051, 10.086, 5.844], [1.176, 6.595, 14.203], [0.998, 1.974, 9.493], [4.785, 4.361, 5.121], [4.032, 8.119, 12.405], [1.04, 4.561, 10.25], [4.915, 1.143, 11.732], [0.396, 0.5, 9.212], [9.567, 6.902, 5.477], [9.309, 3.294, 9.929], [0.346, 8.947, 11.406], [6.754, 8.199, 10.316], [9.976, 4.324, 5.445], [4.895, 9.647, 8.165], [7.15, 6.618, 8.078], [6.222, 2.207, 5.284], [0.163, 7.613, 15.062], [0.781, 5.271, 15.096], [7.487, 4.775, 5.012], [0.604, 3.731, 7.569], [3.409, 4.463, 6.004], [5.507, 8.925, 6.847], [6.265, 3.812, 5.57], [5.521, 4.084, 11.284], [3.398, 9.927, 14.223], [0.049, 7.833, 7.867], [8.921, 2.399, 12.58], [2.859, 7.511, 6.466], [5.235, 7.766, 10.147], [9.984, 9.557, 5.866], [7.043, 8.19, 11.933], [9.77, 0.587, 6.358], [8.853, 3.58, 20.974], [1.86, 8.831, 20.981], [7.104, 10.245, 21.459], [3.604, 1.185, 22.988], [3.382, 2.382, 18.82], [3.652, 1.055, 17.348], [0.299, 1.284, 16.864], [5.355, 2.332, 22.562], [9.212, 4.937, 17.181], [2.684, 7.077, 14.523], [3.609, 8.876, 22.939], [3.676, 6.166, 17.853], [0.078, 4.744, 19.415], [1.856, 6.109, 21.171], [7.106, 6.436, 22.984], [8.614, 7.68, 16.895], [7.105, 4.995, 21.458], [1.856, 3.581, 20.977], [7.095, 4.345, 19.228], [5.358, 3.578, 20.975], [3.605, 10.244, 21.463], [5.199, 7.83, 14.866], [8.855, 8.829, 20.978], [9.097, 9.038, 15.22], [0.107, 6.436, 22.986], [5.354, 0.858, 21.174], [7.106, 1.186, 22.984], [9.586, 10.088, 16.934], [0.091, 6.268, 16.937], [0.309, 2.398, 18.477], [8.854, 2.333, 22.559], [3.607, 3.627, 22.933], [4.888, 4.448, 17.191], [1.858, 7.58, 22.564], [1.856, 0.859, 21.173], [0.105, 1.187, 22.986], [3.607, 6.434, 22.984], [2.13, 2.221, 16.346], [1.54, 9.252, 12.472], [3.641, 4.828, 19.392], [0.105, 10.246, 21.462], [3.606, 4.995, 21.458], [9.094, 8.923, 18.624], [7.864, 7.796, 14.181], [5.284, 3.41, 18.891], [1.797, 3.696, 18.887], [10.302, 2.274, 15.061], [3.595, 7.57, 19.283], [4.665, 9.764, 17.036], [5.356, 7.581, 22.56], [1.856, 2.332, 22.562], [0.105, 8.877, 22.937], [5.206, 8.841, 18.791], [3.601, 10.14, 19.293], [6.08, 5.405, 14.802], [8.855, 0.856, 21.171], [1.898, 8.874, 18.787], [5.354, 8.83, 20.975], [6.907, 1.105, 16.512], [7.152, 9.515, 19.041], [5.356, 6.107, 21.169], [7.132, 9.828, 15.573], [7.103, 8.878, 22.934], [2.419, 7.674, 17.103], [7.106, 3.629, 22.936], [5.482, 7.198, 17.539], [0.102, 3.628, 22.933], [0.105, 4.996, 21.459], [8.856, 7.581, 22.563], [8.856, 6.108, 21.172], [0.151, 10.003, 19.351], [8.937, 3.648, 18.672], [4.391, 6.158, 13.818], [9.263, 0.175, 14.095], [6.197, 9.215, 13.685], [4.585, 7.131, 11.292], [3.509, 8.67, 15.671], [8.338, 7.831, 12.661], [1.878, 10.368, 17.259], [9.686, 8.263, 12.248], [3.568, 4.385, 14.524], [5.188, 3.686, 15.32], [5.791, 1.62, 18.229], [1.679, 3.489, 14.678], [7.602, 2.142, 14.913], [4.875, 5.54, 11.841], [3.498, 0.332, 11.81], [8.476, 2.023, 17.512], [1.839, 5.167, 17.505], [6.748, 6.944, 15.875], [5.023, 1.743, 15.88]]}, "structure_after_r2SCAN": {"cell_angstrom": [10.5, 10.5, 28.0], "elements": "O O O O O O Si O Si Si Si O O O O O Si Si Si O O O O O O Si Si Si O O O Si O O O O Si O O O O Si O O O O Si Si O O Si Si O O Si O O O O O Si Si Si Si O O O Si O O O Si O O Hf O O Hf Hf Hf O O O Hf O O O O Hf O O O Hf O O Hf O O O O Hf O Hf O O Hf O O O O O O Hf Hf Hf O Hf Hf O O O Hf Hf O Hf O O O Hf O Hf O O O O O O O O Hf Hf O O Hf Sc O Sc Be Sc Be O O O Sc O Sc O O O O O Sc O", "tags": "0100011001001011101011011001110111101000011011110111000011000001101010102222111211211221221221212221112212222111221111111222111212112121212222111111111111111111111", "positions_angstrom": [[2.609, 7.785, 8.049], [7.301, 4.173, 11.321], [5.663, 5.964, 8.266], [4.306, 8.141, 6.101], [8.296, 1.01, 5.938], [5.209, 2.829, 12.113], [8.839, 3.668, 11.391], [8.242, 5.737, 7.261], [5.286, 4.387, 8.2], [9.182, 1.716, 13.949], [10.488, 8.053, 6.215], [6.395, 3.799, 7.191], [6.053, 0.327, 12.677], [2.153, 3.563, 5.481], [5.271, 3.815, 9.693], [1.542, 9.98, 8.656], [0.87, 4.775, 11.782], [8.825, 5.439, 5.775], [1.304, 8.374, 8.74], [3.838, 4.085, 7.538], [5.321, 1.036, 10.167], [1.393, 6.183, 12.447], [0.274, 1.742, 5.771], [10.33, 10.319, 10.552], [0.484, 7.359, 18.247], [6.728, 1.001, 6.268], [0.624, 3.317, 6.015], [3.203, 9.687, 12.646], [7.786, 7.082, 9.494], [1.015, 7.984, 10.277], [6.477, 1.127, 7.896], [5.914, 0.116, 9.005], [9.733, 4.928, 11.899], [7.107, 9.706, 9.645], [1.434, 3.572, 12.681], [6.797, 8.0, 7.285], [0.434, 3.438, 9.202], [1.538, 8.068, 5.697], [9.853, 0.628, 7.965], [2.889, 5.972, 6.026], [6.051, 10.086, 5.844], [1.425, 6.504, 14.05], [1.062, 1.96, 9.458], [4.785, 4.361, 5.121], [4.126, 8.368, 12.258], [1.185, 4.538, 10.172], [5.073, 1.196, 11.751], [0.413, 0.511, 9.185], [9.567, 6.902, 5.477], [9.408, 3.326, 9.877], [0.42, 9.032, 11.383], [6.856, 8.216, 10.226], [9.976, 4.324, 5.445], [4.895, 9.647, 8.165], [7.15, 6.618, 8.078], [6.222, 2.207, 5.284], [0.587, 7.682, 14.771], [0.867, 5.205, 14.89], [7.487, 4.775, 5.012], [0.604, 3.731, 7.569], [3.409, 4.463, 6.004], [5.507, 8.925, 6.847], [6.265, 3.812, 5.57], [5.687, 4.134, 11.206], [3.408, 9.926, 14.23], [0.049, 7.833, 7.867], [9.04, 2.491, 12.51], [2.859, 7.511, 6.466], [5.336, 7.807, 10.085], [9.984, 9.557, 5.866], [7.252, 8.143, 11.802], [9.77, 0.587, 6.358], [9.131, 3.383, 20.499], [2.138, 8.634, 20.506], [7.381, 10.048, 20.984], [3.881, 0.988, 22.513], [3.742, 2.11, 18.53], [3.89, 0.775, 17.053], [0.448, 0.979, 16.767], [5.633, 2.135, 22.087], [9.302, 4.493, 16.727], [2.997, 6.779, 14.331], [3.886, 8.679, 22.464], [3.973, 5.914, 17.442], [0.317, 4.648, 18.777], [2.134, 5.912, 20.696], [7.384, 6.238, 22.508], [8.944, 7.258, 16.622], [7.383, 4.797, 20.982], [2.134, 3.384, 20.501], [7.373, 4.147, 18.825], [5.636, 3.381, 20.5], [3.882, 10.047, 20.987], [5.489, 7.571, 14.53], [9.133, 8.632, 20.502], [9.442, 8.86, 14.668], [0.384, 6.238, 22.51], [5.632, 0.66, 20.698], [7.383, 0.989, 22.508], [9.853, 9.749, 16.466], [0.207, 5.829, 16.882], [0.496, 2.148, 18.373], [9.132, 2.135, 22.084], [3.884, 3.43, 22.458], [5.2, 4.196, 16.767], [2.135, 7.383, 22.088], [2.133, 0.662, 20.698], [0.382, 0.99, 22.511], [3.885, 6.236, 22.509], [2.242, 2.183, 16.414], [1.638, 9.44, 12.353], [3.907, 4.572, 18.936], [0.383, 10.049, 20.986], [3.883, 4.797, 20.982], [9.358, 8.653, 18.155], [8.156, 7.433, 13.954], [5.586, 3.19, 18.451], [2.134, 3.349, 18.322], [10.511, 2.07, 14.928], [3.899, 7.299, 18.906], [5.036, 9.554, 16.647], [5.634, 7.384, 22.084], [2.133, 2.135, 22.086], [0.382, 8.68, 22.462], [5.497, 8.56, 18.361], [3.89, 9.899, 18.841], [6.369, 5.096, 14.473], [9.133, 0.659, 20.696], [2.159, 8.624, 18.371], [5.631, 8.632, 20.499], [7.139, 0.751, 16.265], [7.429, 9.295, 18.553], [5.634, 5.909, 20.694], [7.428, 9.548, 15.215], [7.381, 8.681, 22.458], [2.758, 7.49, 16.778], [7.383, 3.432, 22.46], [5.786, 6.933, 17.145], [0.38, 3.431, 22.457], [0.383, 4.799, 20.983], [9.134, 7.384, 22.087], [9.134, 5.911, 20.696], [0.391, 9.861, 18.835], [9.175, 3.321, 18.299], [4.64, 5.823, 13.687], [9.406, 0.121, 13.727], [6.399, 9.07, 13.471], [4.625, 7.284, 11.245], [3.804, 8.426, 15.351], [8.519, 7.595, 12.458], [2.143, 10.152, 16.905], [9.839, 8.325, 12.345], [3.793, 4.067, 14.339], [5.534, 3.316, 14.899], [6.148, 1.381, 17.936], [1.832, 3.394, 14.585], [7.766, 1.996, 14.772], [4.99, 5.579, 11.693], [3.572, 0.609, 11.945], [8.818, 1.575, 17.248], [2.174, 4.91, 17.04], [7.111, 6.622, 15.543], [5.236, 1.473, 15.622]]}, "run_times": ["melt and quench of 2 cells with the learned potential PET-MAD, 64 runs (163 atoms): 2,626 to 5,977 s each on 4 vCPUs (AMD EPYC, Intel Xeon).", "r²SCAN relaxation, 128 runs (163 atoms): 97 to 1,027 s each on 16 vCPUs (AMD EPYC, Intel Xeon).", "HSE06 single point, 4 runs (163 atoms): 608 to 987 s each on 16 vCPUs (AMD EPYC, Intel Xeon)."]}